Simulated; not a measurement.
{"title": "Co-reactant's ligand exchange, on hydroxylated monoclinic HfO₂(-111), with 2.3 terminal OH and 2.3 bridging OH per nm²: first AlMe₂Cl monomer binds at O–H and loses Me as CH₄; and in this step H₂O replaces the grafted group's Me with OH, releasing CH₄", "sort": "co-reactant's ligand exchange", "process": "Steps of this sort occur in a co-reactant's half-cycle of atomic layer deposition. These molecules and this surface are one of many combinations that were calculated for comparison, and need not be a working process.", "equation": "O–AlMeCl* + H₂O → O–AlCl(OH)* + CH₄", "notation": "A star marks what is bound to the surface. The atoms before a grafted atom count the surface's hydrogens that its ligands have taken, and it may be bonded to more. Me is methyl.", "surface": "hydroxylated monoclinic HfO₂(-111), with 2.3 terminal OH and 2.3 bridging OH per nm², carrying the product of O–H* + AlMe₂Cl → O–AlMeCl* + CH₄. Its Al atom is bonded to one O and one OH of the face's own", "molecules": ["AlMe₂Cl, chlorodimethylaluminium (DMAC)", "H₂O, water", "CH₄, methane"], "series": [{"series": "on several surfaces: first AlMe₂Cl monomer binds at X–H and loses Me as CH₄; and in this step H₂O replaces the grafted group's Me with OH, releasing CH₄", "what_changes": "the surface", "here": "hydroxylated monoclinic HfO₂(-111), with 2.3 terminal OH and 2.3 bridging OH per nm²"}, {"series": "on hydroxylated monoclinic HfO₂(-111), with 2.3 terminal OH and 2.3 bridging OH per nm²: first a precursor of Al binds at O–H and loses Me as CH₄; and in this step H₂O replaces the grafted group's Me with OH, releasing CH₄", "what_changes": "the rest of the precursor", "here": "AlMe₂Cl monomer"}], "method": {"slab": "The slab was cut from the bulk crystal, with 3 trilayers, of which the lowest is held. Water was split on it, at places that were sought with the learned potential PET-MAD and ranked in r²SCAN+rVV10. Its back has the same ending, which is held too. The cell has r²SCAN+rVV10's own lattice constants. A terminal OH can lean over to bridge two Hf at almost no change of energy, so an adsorbate can move it. On the like face of ZrO₂ every OH is bridging. For this record DFT relaxed all but the 45 held atoms of the slab's 131 (AlHf₃₆CH₁₄O₇₈Cl), in a periodic cell of 11.87 by 12.09 Å at 114° (1.31 nm²) that is 27.5 Å high.", "dft": "Plane-wave PAW DFT in our DFT code, with a cutoff of 540 eV (around which the plane waves fade out), the Γ point alone, Gaussian smearing of 0.01 eV and a dipole correction. Each gas is one molecule in a box, at the same cutoff. Structures were converged on r²SCAN+rVV10's own forces, to 0.03 eV/Å unless a doubt says otherwise, by our optimiser, in which a learned potential only chooses the next point. Each energy is then a single point with a search for lower electronic states, magnetic ones included. The values in HSE06-D3(BJ), rev-vdW-DF2, RPBE and ωB97M-V are such single points on r²SCAN+rVV10's structures, and not those methods' own minima or saddles. RPBE has no dispersion term, so can put a state that dispersion binds, as it does a large adsorbed molecule, far too high.", "search": "Paths were searched with the potential PET-MAD (PET-MAD-S 1.6, learned from r²SCAN without spin), with D3(BJ) added. From 2 choices of reacting atoms it relaxed 224 poses with the bonds half made, tried to climb from 32 of them to saddles, and drove the bonds from 20 other starts, and found 43 paths, repeats included. The choices were of these sorts: at the grafted Al, with the molecule's hydrogen going straight to the Me; at the grafted Al, with the molecule's proton passed on by an OH bonded to one Al and one Hf. A second learned potential made 172 further searches for saddles and relaxed 200 poses of the adsorbed gas. 6 of the lowest paths were then tried in DFT. The record gives one that runs downhill from the gas if there is one, and otherwise the lowest, preferring those without side reactions. Each saddle has a negative curvature in DFT, and was followed down on both sides. A lower path, or another reaction altogether, may exist. Any barrier between the gas and the path's start wasn't searched for in DFT.", "zero_point_terms": "They are harmonic, from the vibrations of 12 atoms at and around the reacting bonds, with all the others held. Each is for r²SCAN+rVV10's own states, and needn't suit a method whose value is between others.", "warnings": "The optimiser's points go through the program's interface for dynamics, which can warn of a trajectory's energy whenever the search jumps to an unrelated structure. A real change of electronic state at a given structure shows against its single point, and is then listed as a doubt."}, "known_errors": ["This sort of step missed our check against measurements. Against 4 measured apparent activation energies, of silanes with silica's OH and of water with Al–CH₃, with zero-point terms added, r²SCAN+rVV10 was off by 0.27 eV on average (31% of their mean size), and too low in 2. On the same structures the error was 0.26 eV (30%) in HSE06-D3(BJ), 0.28 eV (33%) in rev-vdW-DF2, 0.48 eV (56%) in RPBE. Of 5 differences over 0.3 eV between those cases, r²SCAN+rVV10 had the right sign in 3, and was off by 0.45 eV (55%) on average. One reference was measured in supercritical CO₂, and one is our slope through two measured rates. No barrier of a metal precursor, or on a nitride, was checked. As a rough test of energies, one molecule's ligand exchanges in r²SCAN+rVV10 released this share of a whole cycle's measured heat, which includes the film's condensation: 72% for Al₂O₃.", "In 97 random steps of this kind, searched with one potential, a second search with twice the tries found a path more than 0.1 eV lower, or one with no barrier, in 16, where barriers averaged 0.9 eV. Three slower ones hadn't ended, and neither search can find a mechanism that wasn't among its routes.", "On our structures, mostly of non-metals, VASP's single points repeated 133 of r²SCAN+rVV10's barriers to 0.008 eV on average (1% of their mean size), and 159 reaction energies to 0.012 eV (1%). A finer k-mesh moved such values by under 0.01 eV on average (under 1%), and by 0.17 eV at most.", "Energies are electronic ones, extrapolated to no smearing, with no zero-point, thermal or entropy terms and no spin–orbit coupling. They hold for this slab and coverage, and the slab's size wasn't varied for this case."], "doubts": ["Some of these results are doubtful; see the notes after them."], "reacting_bonds": {"site_and_mechanism": "at the grafted Al, with the molecule's hydrogen going straight to the Me", "bonds_to_form": ["H133–C127", "Al126–O132"], "bonds_to_break": ["O132–H133", "Al126–C127"]}, "outcome": "One saddle was found on the path.", "values": [{"quantity": "barrier", "definition": "The energy of the saddle less that of the adsorbed complex. The path itself starts 1.18 eV above the latter, and no barrier between those two was calculated.", "eV": {"r²SCAN+rVV10": 1.79, "HSE06-D3(BJ)": 1.82, "rev-vdW-DF2": 1.71, "RPBE": 1.56, "ωB97M-V": 1.97}, "agreement": "The slab's 4 methods with dispersion span 0.26 eV, or 15% of r²SCAN+rVV10's value.", "zero_point_term_to_add_eV": {"r²SCAN+rVV10": -0.13}}, {"quantity": "saddle's energy from the gas", "definition": "The energy of the saddle less that of the reactants apart. It's negative where the saddle lies below the gas's level.", "eV": {"r²SCAN+rVV10": 0.34, "HSE06-D3(BJ)": 0.46, "rev-vdW-DF2": 0.44, "RPBE": 0.84, "ωB97M-V": 0.54}, "agreement": "The slab's 4 methods with dispersion agree on the sign, and span 0.20 eV, or 59% of r²SCAN+rVV10's value. RPBE, without dispersion, has the same sign as r²SCAN+rVV10.", "zero_point_term_to_add_eV": {"r²SCAN+rVV10": -0.01}}, {"quantity": "reverse barrier", "definition": "The energy of the saddle less that of the path's end.", "eV": {"r²SCAN+rVV10": 2.09, "HSE06-D3(BJ)": 2.1, "rev-vdW-DF2": 2.02, "RPBE": 1.97, "ωB97M-V": 2.24}, "agreement": "The slab's 4 methods with dispersion span 0.22 eV, or 11% of r²SCAN+rVV10's value.", "zero_point_term_to_add_eV": {"r²SCAN+rVV10": -0.09}}, {"quantity": "adsorption energy", "definition": "The energy of the adsorbed complex less that of the reactants apart. It's negative where the gas binds, before it reacts. Only places near the reacting sites were searched.", "eV": {"r²SCAN+rVV10": -1.45, "HSE06-D3(BJ)": -1.36, "rev-vdW-DF2": -1.28, "RPBE": -0.72, "ωB97M-V": -1.43}, "agreement": "The slab's 4 methods with dispersion agree on the sign, and span 0.17 eV, or 12% of r²SCAN+rVV10's value. RPBE, without dispersion, has the same sign as r²SCAN+rVV10.", "zero_point_term_to_add_eV": {"r²SCAN+rVV10": 0.12}}, {"quantity": "reaction energy", "definition": "The energy of the products apart less that of the reactants apart. It's negative where the step releases energy. The surface after was relaxed from this path's end, and may not be in its lowest form.", "eV": {"r²SCAN+rVV10": -1.44, "HSE06-D3(BJ)": -1.31, "rev-vdW-DF2": -1.35, "RPBE": -1.33, "ωB97M-V": -1.38}, "agreement": "The slab's 4 methods with dispersion agree on the sign, and span 0.13 eV, or 9% of r²SCAN+rVV10's value. RPBE, without dispersion, has the same sign as r²SCAN+rVV10.", "zero_point_term_to_add_eV": {"r²SCAN+rVV10": 0.04}}, {"quantity": "reaction energy to the lowest product found", "definition": "The same equation's energy, to the lowest product of a separate search over sites and conformers, which a learned potential proposed and DFT relaxed. No path to that product was calculated. This case's series take this value. Its route or site, before it relaxed: with the Al set on two O of the face's, in a search over the places beside its anchor. In it O121 is bonded to H133, Al126 and Hf97; Al126 is bonded to O115, O132, O121 and Cl131; O132 is bonded to H134, Al126 and Hf108; H133 is bonded to O121.", "eV": {"r²SCAN+rVV10": -1.89, "HSE06-D3(BJ)": -1.72, "rev-vdW-DF2": -1.76, "RPBE": -1.72, "ωB97M-V": -1.82}, "agreement": "The slab's 4 methods with dispersion agree on the sign, and span 0.17 eV, or 9% of r²SCAN+rVV10's value. RPBE, without dispersion, has the same sign as r²SCAN+rVV10."}, {"quantity": "reaction energy before anything leaves", "definition": "The energy of the path's end less that of the reactants apart.", "eV": {"r²SCAN+rVV10": -1.75, "HSE06-D3(BJ)": -1.64, "rev-vdW-DF2": -1.58, "RPBE": -1.13, "ωB97M-V": -1.7}, "agreement": "The slab's 4 methods with dispersion agree on the sign, and span 0.17 eV, or 10% of r²SCAN+rVV10's value. RPBE, without dispersion, has the same sign as r²SCAN+rVV10.", "zero_point_term_to_add_eV": {"r²SCAN+rVV10": 0.08}}, {"quantity": "desorption energy of what leaves", "definition": "The energy of the products apart less that of the path's end. It includes the surface's relaxation afterwards, and no barrier to it was searched for.", "eV": {"r²SCAN+rVV10": 0.31, "HSE06-D3(BJ)": 0.32, "rev-vdW-DF2": 0.23, "RPBE": -0.2, "ωB97M-V": 0.32}, "agreement": "The slab's 4 methods with dispersion agree on the sign, and span 0.09 eV, or 29% of r²SCAN+rVV10's value. RPBE, without dispersion, has the opposite sign to r²SCAN+rVV10.", "zero_point_term_to_add_eV": {"r²SCAN+rVV10": -0.04}}], "rate_constants": {"about": "log₁₀ of rates in s⁻¹ over one saddle at one site, by harmonic transition-state theory. Each takes its method's energies, and r²SCAN+rVV10's quantum vibrations of the atoms that the zero-point terms cover, with those under 50 cm⁻¹ raised to that. The spread is that of the methods with dispersion. It isn't the whole error, since tunnelling, other paths, anharmonic motion and the other atoms' entropy are left out. None is given where a barrier is too low for the theory, or from a molecule that the method binds by under 3kT. They haven't been checked against measurements, and aren't rates of growth or etching.", "tables": [{"of": "From the gas over the saddle. It's for a free site and an ideal gas at 1 Torr, and holds while adsorbed molecules mostly desorb again. None is given where they would mostly fill the site.", "rates": [{"celsius": 300, "log10_per_second": {"r²SCAN+rVV10": null, "HSE06-D3(BJ)": null, "rev-vdW-DF2": -1.9, "RPBE": -5.5, "ωB97M-V": null}}, {"celsius": 400, "log10_per_second": {"r²SCAN+rVV10": -0.6, "HSE06-D3(BJ)": -1.5, "rev-vdW-DF2": -1.4, "RPBE": -4.4, "ωB97M-V": -2.1}, "spread_in_decades": 1.5}]}, {"of": "From the adsorbed complex over the saddle. The molecule can desorb instead, so this doesn't rank gases by how readily they react.", "rates": [{"celsius": 100, "log10_per_second": {"r²SCAN+rVV10": -9.8, "HSE06-D3(BJ)": -10.3, "rev-vdW-DF2": -8.8, "RPBE": -6.8, "ωB97M-V": -12.3}, "spread_in_decades": 3.5}, {"celsius": 200, "log10_per_second": {"r²SCAN+rVV10": -5.0, "HSE06-D3(BJ)": -5.4, "rev-vdW-DF2": -4.2, "RPBE": -2.6, "ωB97M-V": -6.9}, "spread_in_decades": 2.7}, {"celsius": 300, "log10_per_second": {"r²SCAN+rVV10": -1.9, "HSE06-D3(BJ)": -2.2, "rev-vdW-DF2": -1.2, "RPBE": 0.1, "ωB97M-V": -3.5}, "spread_in_decades": 2.3}, {"celsius": 400, "log10_per_second": {"r²SCAN+rVV10": 0.3, "HSE06-D3(BJ)": 0.1, "rev-vdW-DF2": 0.9, "RPBE": 2.0, "ωB97M-V": -1.0}, "spread_in_decades": 1.9}]}, {"of": "Backwards from the path's end over the saddle. The molecule can desorb instead, so this doesn't rank gases by how readily they react.", "rates": [{"celsius": 100, "log10_per_second": {"r²SCAN+rVV10": -15.8, "HSE06-D3(BJ)": -16.0, "rev-vdW-DF2": -14.9, "RPBE": null, "ωB97M-V": -17.9}, "spread_in_decades": 3.0}, {"celsius": 200, "log10_per_second": {"r²SCAN+rVV10": -10.2, "HSE06-D3(BJ)": -10.4, "rev-vdW-DF2": -9.5, "RPBE": null, "ωB97M-V": -11.8}, "spread_in_decades": 2.3}, {"celsius": 300, "log10_per_second": {"r²SCAN+rVV10": -6.6, "HSE06-D3(BJ)": -6.7, "rev-vdW-DF2": -6.0, "RPBE": null, "ωB97M-V": -7.9}, "spread_in_decades": 1.9}, {"celsius": 400, "log10_per_second": {"r²SCAN+rVV10": -4.0, "HSE06-D3(BJ)": -4.1, "rev-vdW-DF2": -3.5, "RPBE": null, "ωB97M-V": -5.1}, "spread_in_decades": 1.6}]}]}, "states": {"about": "All of these are r²SCAN+rVV10's, unless a key names another method. An atom's number is its place in the cell, and a bonded neighbour is any atom within about 1.3 times the sum of the covalent radii, which at a saddle can be a mere contact. Energies count from the surface before the step, with any arriving gas far away. An imaginary wavenumber is from DFT's curvature along a direction that the optimiser's model gave, so its size is a lower limit. Stiff vibrations are the harmonic ones above 1300 cm⁻¹, of the atoms around the reacting bonds alone. A slab's gap and edges are those of the whole thin slab at its k-points, surface states and underside included, so they aren't the material's own. Where a molecule has no bound empty level, its LUMO is a state of its box. The dipole is the whole cell's, and is positive where its positive end is on top.", "in_order": [{"state": "the surface before the step", "is": "a minimum", "lengths_Å": {"Al126–C127": 1.94}, "stiff_vibrations_per_cm": [1446, 1451, 3012, 3082, 3089, 3764], "bonded_neighbours_Å": {"Al126": "O115 1.75, O121 1.82, C127 1.94, Cl131 2.23", "C127": "H130 1.09, H129 1.09, H128 1.09, Al126 1.94"}, "bader_charges_e": {"Al126": 2.49, "C127": -0.75}, "gap_eV": {"r²SCAN+rVV10": 4.85, "HSE06-D3(BJ)": 5.95}, "band_edges_from_the_vacuum_eV": {"r²SCAN+rVV10": {"highest_filled": -7.11, "lowest_empty": -2.26}, "HSE06-D3(BJ)": {"highest_filled": -7.81, "lowest_empty": -1.86}}, "dipole_e_Å": -0.08}, {"state": "the arriving gas", "is": "a molecule of H₂O", "lengths_Å": {"O132–H133": 0.96}, "stiff_vibrations_per_cm": [1642, 3811, 3913], "bonded_neighbours_Å": {"O132": "H133 0.96, H134 0.96", "H133": "O132 0.96"}, "bader_charges_e": {"O132": -1.13, "H133": 0.57}, "homo_lumo_gap_eV": {"r²SCAN+rVV10": 7.22, "HSE06-D3(BJ)": 7.97}}, {"state": "the adsorbed complex", "is": "a minimum off the path, the lowest that was found with the gas whole, which may lie at another site", "energy_eV": -1.45, "lengths_Å": {"O132–H133": 1.01, "O132–Hf100": 2.29, "H133–O123": 1.63}, "bonded_neighbours_Å": {"Hf100": "O79 2.05, O103 2.12, O112 2.12, O94 2.13, O109 2.23, O88 2.23, O132 2.29", "O123": "H125 0.96, Hf99 2.08", "O132": "H134 0.97, H133 1.01, Hf100 2.29", "H133": "O132 1.01"}, "bader_charges_e": {"Hf100": 2.73, "O123": -1.27, "O132": -1.24, "H133": 0.65, "sum over the atoms from the gas": 0.01}, "gap_eV": {"r²SCAN+rVV10": 4.86, "HSE06-D3(BJ)": 5.91}, "dipole_e_Å": 0.01, "other_bonds_since_the_reactants": "Hf100–O132 formed"}, {"state": "the path's start", "is": "a minimum", "energy_eV": -0.27, "lengths_Å": {"H133–C127": 2.85, "Al126–O132": 2.32, "O132–H133": 0.96, "Al126–C127": 1.95}}, {"state": "the saddle", "is": "a saddle", "energy_eV": 0.34, "lengths_Å": {"H133–C127": 1.44, "Al126–O132": 1.92, "O132–H133": 1.2, "Al126–C127": 2.13}, "angles_deg": {"O132–H133–C127": 155, "Al126–C127–H133": 58, "H133–O132–Al126": 67, "C127–Al126–O132": 79}, "imaginary_wavenumber_per_cm": 1097, "bonded_neighbours_Å": {"Al126": "O115 1.77, O121 1.82, O132 1.92, H133 1.83, C127 2.13, Cl131 2.28", "C127": "H129 1.09, H128 1.09, H130 1.10, Al126 2.13", "O132": "H134 0.96, H133 1.20, Al126 1.92", "H133": "O132 1.20, Al126 1.83"}, "bader_charges_e": {"Al126": 2.55, "C127": -0.67, "O132": -1.31, "H133": 0.47}, "gap_eV": {"r²SCAN+rVV10": 4.79, "HSE06-D3(BJ)": 5.85}, "dipole_e_Å": 0.25}, {"state": "the path's end", "is": "a minimum", "energy_eV": -1.75, "lengths_Å": {"H133–C127": 1.09, "Al126–O132": 1.7, "O132–H133": 4.36, "Al126–C127": 4.45}, "bonded_neighbours_Å": {"Al126": "O132 1.70, O115 1.74, O121 1.80, Cl131 2.21", "C127": "H130 1.09, H133 1.09, H128 1.09, H129 1.09", "O132": "H134 0.95, Al126 1.70", "H133": "C127 1.09"}, "bader_charges_e": {"Al126": 2.56, "C127": -0.03, "O132": -1.45, "H133": 0.01}, "gap_eV": {"r²SCAN+rVV10": 4.86, "HSE06-D3(BJ)": 5.99}, "dipole_e_Å": -0.01}, {"state": "the surface after the step", "is": "a minimum", "lengths_Å": {"Al126–O132": 1.69}, "stiff_vibrations_per_cm": [3770, 3945], "bonded_neighbours_Å": {"Al126": "O132 1.69, O115 1.74, O121 1.80, Cl131 2.21", "O132": "H134 0.95, Al126 1.69"}, "bader_charges_e": {"Al126": 2.56, "O132": -1.45}, "gap_eV": {"r²SCAN+rVV10": 4.86, "HSE06-D3(BJ)": 5.99}, "band_edges_from_the_vacuum_eV": {"r²SCAN+rVV10": {"highest_filled": -7.12, "lowest_empty": -2.27}, "HSE06-D3(BJ)": {"highest_filled": -7.86, "lowest_empty": -1.87}}, "dipole_e_Å": -0.08}, {"state": "the leaving gas", "is": "a molecule of CH₄", "lengths_Å": {"H133–C127": 1.09}, "bonded_neighbours_Å": {"C127": "H130 1.09, H133 1.09, H128 1.09, H129 1.09", "H133": "C127 1.09"}, "bader_charges_e": {"C127": 0.02, "H133": -0.01}, "homo_lumo_gap_eV": {"r²SCAN+rVV10": 9.74, "HSE06-D3(BJ)": 10.18}}]}, "structures": {"about": "Positions in Å of the reacting groups and the atoms that hold them, with the vacuum along +z. The slab is periodic in its plane, so two bonded atoms may be printed a cell apart. The minima and saddles are r²SCAN+rVV10's.", "the path's start": "O115 -5.10 6.34 16.03; O121 -3.81 8.59 16.82; Al126 -4.66 7.14 17.55; C127 -3.69 5.89 18.70; H128 -2.65 6.18 18.86; H129 -3.68 4.90 18.24; H130 -4.14 5.76 19.69; Cl131 -6.90 7.51 17.88; O132 -4.50 8.56 19.38; H133 -4.76 8.08 20.17; H134 -5.13 9.28 19.29", "the saddle": "O115 -5.10 6.35 16.05; O121 -3.83 8.56 16.83; Al126 -4.75 7.18 17.57; C127 -3.86 5.48 18.50; H128 -3.06 5.35 17.77; H129 -4.65 4.75 18.28; H130 -3.43 5.19 19.47; Cl131 -7.00 7.45 17.84; O132 -4.38 7.87 19.33; H133 -4.12 6.70 19.22; H134 -5.11 8.05 19.92", "the path's end": "O115 -5.10 6.30 16.04; O121 -3.81 8.69 16.85; Al126 -4.70 7.24 17.45; C127 -7.01 3.47 17.99; H128 -6.25 3.76 17.26; H129 -7.82 2.89 17.54; H130 -6.54 2.85 18.75; Cl131 -6.82 7.68 17.89; O132 -3.73 6.69 18.73; H133 -7.42 4.38 18.44; H134 -3.95 5.99 19.34"}, "notes_on_the_results": {"doubts": ["The path's start lies 1.18 eV above the adsorbed complex. No path up to it was converged, so a higher saddle may lie there. Or a much easier way may start from that complex.", "In the adsorbed complex, from which the barrier counts, the gas is bonded to Hf100 and not to the reacting site. It binds there by 1.45 eV in r²SCAN+rVV10, so much of that value may be its release, and not the reaction's own barrier."]}, "run_times": ["search for the lowest product with the learned potential PET-MAD and D3(BJ), 2 runs (134 to 136 atoms): 690 to 708 s each on 16 vCPUs (AMD EPYC).", "first guesses at the step's saddles with the learned potential PET-MAD and D3(BJ), 2 runs (134 to 136 atoms): 416 to 589 s each on 16 vCPUs (AMD EPYC, Intel Xeon).", "relaxations with a learned potential, and not DFT, 3 runs (129 to 134 atoms): 28 to 48 s each on one shared H100.", "checks of the proposed structures with the learned potential PET-MAD and D3(BJ), 3 runs (134 to 136 atoms): 48 to 777 s each on 8 vCPUs (AMD EPYC).", "r²SCAN+rVV10 relaxation in our DFT code, with the learned potential PET-MAD choosing the steps, 15 runs (126 to 134 atoms): 44 to 219 s each on 16 vCPUs (AMD EPYC, Intel Xeon).", "r²SCAN+rVV10 single point in our DFT code, with a search for lower electronic states, 18 runs (126 to 134 atoms): 99 to 490 s each on 16 vCPUs (AMD EPYC, Intel Xeon, Intel Xeon Platinum 8488C).", "r²SCAN+rVV10 relaxation of a molecule in our DFT code, with the learned potential PET-MAD choosing the steps, 4 runs (3 to 10 atoms): 12 to 49 s each on 8 vCPUs (AMD EPYC, Intel Xeon).", "r²SCAN+rVV10 single point of a molecule in our DFT code, with a search for lower electronic states, 4 runs (3 to 10 atoms): 15 to 55 s each on 8 vCPUs (AMD EPYC, Intel Xeon).", "relaxations with the learned potential PET-MAD and D3(BJ), 2 runs (129 to 131 atoms): 59 to 93 s each on 16 vCPUs (AMD EPYC, Intel Xeon).", "search for the step's paths with the learned potential PET-MAD and D3(BJ) (134 atoms): 5,091 s on 16 vCPUs (AMD EPYC).", "searches for saddles and their ends with a learned potential, and not DFT, 3 runs (134 atoms): 20 to 257 s each on one shared H100.", "turning groups about their bonds, with no energies: 4 s on 4 vCPUs (AMD EPYC).", "r²SCAN+rVV10 search for saddles and their ends in our DFT code, with the learned potential PET-MAD choosing the steps (134 atoms): 2,435 s on 16 vCPUs (AMD EPYC).", "rev-vdW-DF2 single point in our DFT code, with a search for lower electronic states, 2 runs (129 to 131 atoms): 76 to 84 s each on 16 vCPUs (AMD EPYC).", "RPBE single point in our DFT code, with a search for lower electronic states, 2 runs (129 to 131 atoms): 52 to 118 s each on 16 vCPUs (AMD EPYC, Intel Xeon).", "HSE06-D3(BJ) single point in our DFT code, with a search for lower electronic states, 2 runs (129 to 131 atoms): 22 s each on one H100.", "ωB97M-V single point in our DFT code, with a search for lower electronic states, 2 runs (129 to 131 atoms): 61 to 62 s each on one H100.", "rev-vdW-DF2 single point of a molecule in our DFT code, with a search for lower electronic states, 2 runs (3 to 5 atoms): 11 to 20 s each on 8 vCPUs (AMD EPYC).", "RPBE single point of a molecule in our DFT code, with a search for lower electronic states, 2 runs (3 to 5 atoms): 6 to 11 s each on 8 vCPUs (AMD EPYC).", "HSE06-D3(BJ) single point of a molecule in our DFT code, with a search for lower electronic states, 2 runs (3 to 5 atoms): 12 to 19 s each on 8 vCPUs (AMD EPYC).", "ωB97M-V single point of a molecule in our DFT code, with a search for lower electronic states, 2 runs (3 to 5 atoms): 34 to 53 s each on 8 vCPUs (AMD EPYC).", "rev-vdW-DF2 single points on 4 structures in our DFT code, with a search for lower electronic states (134 atoms): 1,051 s on 16 vCPUs (Intel Xeon).", "RPBE single points on 4 structures in our DFT code, with a search for lower electronic states (134 atoms): 458 s on 16 vCPUs (Intel Xeon).", "HSE06-D3(BJ) single points on 4 structures in our DFT code, with a search for lower electronic states (134 atoms): 103 s on one H100.", "ωB97M-V single points on 4 structures in our DFT code, with a search for lower electronic states (134 atoms): 232 s on one H100.", "r²SCAN+rVV10 force constants by finite differences in our DFT code, 5 runs (129 to 134 atoms): 913 to 1,761 s each on 16 vCPUs (AMD EPYC, AMD EPYC 9755, Intel Xeon).", "r²SCAN+rVV10 force constants by finite differences in our DFT code, 2 runs (3 to 5 atoms): 35 to 93 s each on 8 vCPUs (AMD EPYC)."]}